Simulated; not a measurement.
{"formula": "Mg48Si34O85(OH)62", "space_group": "Pm", "property": "the thermal expansion, the Grüneisen parameter, and the volume and bulk modulus when warm", "method": {"name": "quasi-harmonic phonons, starting from the crystal as relaxed in r²SCAN", "program": "The DFT code; the learned potential PET-OMAD; the learned potential PET-MAD; the learned potential PET-OMat", "settings": {"functional": "PBEsol", "axes": false}, "run_in": "PBEsol", "in_general": "Phonons at a few wavevectors are calculated with the crystal pulled and pushed, after relaxing it in the chosen functional. Grüneisen's relation gives the expansion, at the volume of 0 K. Further anharmonicity and magnetic disorder are left out. For 50 simple crystals at 300 K, PBEsol and r²SCAN were typically 5–10% off measurement, and one time in ten a quarter off (Adachi, 2009; Corruccini and Gniewek, 1961; others). The DFT code gives the forces and stresses. Our own scripts take the compliance and the phonons by finite differences, and sum over the modes. Learned potentials, on structures that they relaxed, usually guide the choice of wavevectors and swelling.", "caveats": ["Here the full approximation takes each frequency as a straight line in the strain. In our test on seven cubic crystals, a fifth to a third of its rise over the first-order value came from that simplification."]}, "values": {"mean_linear_thermal_expansion_at_300_K_by_PBEsol_in_10⁻⁶/K": null, "mean_linear_thermal_expansion_from_300_to_1000_K_by_PBEsol_in_10⁻⁶/K": null, "mean_Grüneisen_parameter_at_300_K_by_PBEsol": null, "thermal_pressure_coefficient_at_300_K_by_PBEsol_in_MPa/K": null, "Reuss_bulk_modulus_at_300_K_by_PBEsol_in_GPa": null, "heat_capacity_at_constant_pressure_at_300_K_by_PBEsol_in_J/(K·mol_of_atoms)": null, "volume_at_300_K_with_vibrations_by_PBEsol_in_Å³_per_atom": null, "mean_linear_thermal_expansion_at_300_K_in_the_full_quasi-harmonic_approximation_by_PBEsol_in_10⁻⁶/K": null, "share_of_the_positive_part_of_the_expansion_at_300_K_that_modes_with_a_negative_Grüneisen_parameter_cancel_by_PBEsol_in_%": null}, "structure": {"cell": {"a": 7.27, "b": 9.238, "c": 43.406, "beta": 91.3}, "sites": [["Mg", "1a", 0, 0, 0], ["Mg", "1a", -0.0029, 0, 0.2498], ["Mg", "1a", 0.0213, 0, 0.1247], ["Mg", "1a", 0.827, 0, 0.6263], ["Mg", "1a", 0.8335, 0, 0.5017], ["Mg", "1a", 0.8597, 0, 0.7507], ["Mg", "1a", 0.9031, 0, 0.3765], ["Mg", "1a", 0.9339, 0, 0.8752], ["Mg", "1b", 0.0166, 0.5, 0.0623], ["Mg", "1b", 0.0154, 0.5, 0.1871], ["Mg", "1b", 0.8253, 0.5, 0.5641], ["Mg", "1b", 0.8377, 0.5, 0.6885], ["Mg", "1b", 0.8536, 0.5, 0.4391], ["Mg", "1b", 0.892, 0.5, 0.8131], ["Mg", "1b", 0.9496, 0.5, 0.3124], ["Mg", "1b", 0.9727, 0.5, 0.9375], ["Mg", "2c", -0.0111, 0.3341, 0.25], ["Mg", "2c", 0.0025, 0.3344, 1.0003], ["Mg", "2c", 0.0161, 0.1657, 0.0627], ["Mg", "2c", 0.0119, 0.1658, 0.1875], ["Mg", "2c", 0.0194, 0.3342, 0.125], ["Mg", "2c", 0.8278, 0.3342, 0.626], ["Mg", "2c", 0.8275, 0.1658, 0.5638], ["Mg", "2c", 0.8375, 0.1657, 0.6882], ["Mg", "2c", 0.8373, 0.3342, 0.5014], ["Mg", "2c", 0.8567, 0.3344, 0.7504], ["Mg", "2c", 0.8622, 0.1659, 0.4389], ["Mg", "2c", 0.893, 0.1664, 0.8125], ["Mg", "2c", 0.8975, 0.3342, 0.3759], ["Mg", "2c", 0.9341, 0.3353, 0.8753], ["Mg", "2c", 0.9551, 0.1659, 0.313], ["Mg", "2c", 0.9715, 0.1664, 0.9381], ["H", "1a", 0.1132, 0, 0.5456], ["H", "1a", 0.1179, 0, 0.6675], ["H", "1a", 0.1578, 0, 0.4242], ["H", "1a", 0.1645, 0, 0.7894], ["H", "1a", 0.2212, 0, 0.9146], ["H", "1a", 0.2366, 0, 0.2945], ["H", "1a", 0.2756, 0, 0.0395], ["H", "1a", 0.281, 0, 0.1664], ["H", "1a", 0.5619, 0, 0.5856], ["H", "1a", 0.5804, 0, 0.7119], ["H", "1a", 0.587, 0, 0.4576], ["H", "1a", 0.6449, 0, 0.8361], ["H", "1a", 0.6712, 0, 0.3316], ["H", "1a", 0.6984, 0, 0.9605], ["H", "1a", 0.7243, 0, 0.2044], ["H", "1a", 0.734, 0, 0.0826], ["H", "1b", 0.111, 0.5, 0.6065], ["H", "1b", 0.1257, 0.5, 0.4847], ["H", "1b", 0.1339, 0.5, 0.7284], ["H", "1b", 0.1989, 0.5, 0.8528], ["H", "1b", 0.1817, 0.5, 0.3573], ["H", "1b", 0.2567, 0.5, 0.9762], ["H", "1b", 0.2635, 0.5, 0.2309], ["H", "1b", 0.2839, 0.5, 0.1028], ["H", "1b", 0.5661, 0.5, 0.6487], ["H", "1b", 0.5674, 0.5, 0.5222], ["H", "1b", 0.6047, 0.5, 0.775], ["H", "1b", 0.6156, 0.5, 0.3942], ["H", "1b", 0.6686, 0.5, 0.8973], ["H", "1b", 0.6942, 0.5, 0.2648], ["H", "1b", 0.7237, 0.5, 0.0217], ["H", "1b", 0.7346, 0.5, 0.1435], ["H", "2c", 0.2227, 0.3266, 0.9148], ["H", "2c", 0.2253, 0.3276, 0.2947], ["H", "2c", 0.2567, 0.1709, 0.9784], ["H", "2c", 0.2768, 0.3265, 0.0419], ["H", "2c", 0.2635, 0.178, 0.2304], ["H", "2c", 0.2801, 0.3241, 0.1674], ["H", "2c", 0.2839, 0.1747, 0.1047], ["H", "2c", 0.5684, 0.1762, 0.5213], ["H", "2c", 0.562, 0.3249, 0.5839], ["H", "2c", 0.5657, 0.1739, 0.6465], ["H", "2c", 0.5789, 0.3272, 0.7092], ["H", "2c", 0.5871, 0.3217, 0.4583], ["H", "2c", 0.6046, 0.1703, 0.7727], ["H", "2c", 0.6272, 0.172, 0.3939], ["H", "2c", 0.6438, 0.3268, 0.8363], ["Si", "2c", 0.2076, 0.1657, 0.6068], ["Si", "2c", 0.2097, 0.3345, 0.5466], ["Si", "2c", 0.2144, 0.3343, 0.6672], ["Si", "2c", 0.2218, 0.1649, 0.4865], ["Si", "2c", 0.2306, 0.1655, 0.7274], ["Si", "2c", 0.2449, 0.3362, 0.4269], ["Si", "2c", 0.2564, 0.3353, 0.7872], ["Si", "2c", 0.3009, 0.1646, 0.8466], ["Si", "2c", 0.2926, 0.166, 0.3676], ["Si", "2c", 0.5657, 0.1646, 0.9031], ["Si", "2c", 0.5593, 0.3341, 0.3216], ["Si", "2c", 0.6057, 0.3354, 0.9626], ["Si", "2c", 0.6061, 0.1642, 0.2623], ["Si", "2c", 0.6266, 0.1654, 0.0223], ["Si", "2c", 0.6276, 0.3348, 0.2027], ["Si", "2c", 0.6373, 0.3344, 0.0825], ["Si", "2c", 0.6378, 0.1655, 0.1427], ["O", "1a", -0.0185, 0, 0.5442], ["O", "1a", -0.0138, 0, 0.6673], ["O", "1a", 0.027, 0, 0.4208], ["O", "1a", 0.033, 0, 0.7904], ["O", "1a", 0.0888, 0, 0.9147], ["O", "1a", 0.1046, 0, 0.295], ["O", "1a", 0.144, 0, 0.041], ["O", "1a", 0.1491, 0, 0.1673], ["O", "1a", 0.29, 0, 0.605], ["O", "1a", 0.3055, 0, 0.4853], ["O", "1a", 0.3115, 0, 0.7246], ["O", "1a", 0.3687, 0, 0.8383], ["O", "1a", 0.3642, 0, 0.3706], ["O", "1a", 0.4973, 0, 0.9113], ["O", "1a", 0.521, 0, 0.264], ["O", "1a", 0.5551, 0, 0.1448], ["O", "1a", 0.5453, 0, 0.0252], ["O", "1a", 0.6936, 0, 0.5843], ["O", "1a", 0.712, 0, 0.7102], ["O", "1a", 0.719, 0, 0.4578], ["O", "1a", 0.7773, 0, 0.836], ["O", "1a", 0.8032, 0, 0.3313], ["O", "1a", 0.8301, 0, 0.9599], ["O", "1a", 0.8558, 0, 0.2064], ["O", "1a", 0.8659, 0, 0.0831], ["O", "1b", -0.0057, 0.5, 0.4826], ["O", "1b", 0.0022, 0.5, 0.7288], ["O", "1b", 0.0671, 0.5, 0.8522], ["O", "1b", 0.0497, 0.5, 0.3576], ["O", "1b", 0.125, 0.5, 0.9778], ["O", "1b", 0.1315, 0.5, 0.231], ["O", "1b", 0.1522, 0.5, 0.1042], ["O", "1b", 0.2927, 0.5, 0.545], ["O", "1b", 0.2963, 0.5, 0.665], ["O", "1b", 0.3356, 0.5, 0.7827], ["O", "1b", 0.3297, 0.5, 0.4269], ["O", "1b", 0.4839, 0.5, 0.3214], ["O", "1b", 0.5262, 0.5, 0.967], ["O", "1b", 0.5442, 0.5, 0.2048], ["O", "1b", 0.5552, 0.5, 0.0848], ["O", "1b", 0.6978, 0.5, 0.6472], ["O", "1b", 0.6993, 0.5, 0.5213], ["O", "1b", 0.7363, 0.5, 0.7732], ["O", "1b", 0.7476, 0.5, 0.3939], ["O", "1b", 0.8003, 0.5, 0.8982], ["O", "1b", 0.825, 0.5, 0.2682], ["O", "1b", 0.8554, 0.5, 0.0216], ["O", "1b", 0.8663, 0.5, 0.1447], ["O", "1b", 0.9792, 0.5, 0.6058], ["O", "2c", -0.0118, 0.1661, 0.606], ["O", "2c", -0.0096, 0.3342, 0.5446], ["O", "2c", -0.0049, 0.3336, 0.6674], ["O", "2c", 0.0028, 0.1653, 0.4832], ["O", "2c", 0.0115, 0.1665, 0.7288], ["O", "2c", 0.0269, 0.3359, 0.4216], ["O", "2c", 0.0381, 0.3335, 0.7899], ["O", "2c", 0.0772, 0.1722, 0.3587], ["O", "2c", 0.0848, 0.1675, 0.8531], ["O", "2c", 0.0909, 0.3315, 0.9151], ["O", "2c", 0.0935, 0.333, 0.2945], ["O", "2c", 0.1246, 0.1667, 0.9781], ["O", "2c", 0.132, 0.1689, 0.2308], ["O", "2c", 0.1448, 0.3324, 0.0414], ["O", "2c", 0.1483, 0.3319, 0.1675], ["O", "2c", 0.152, 0.1678, 0.1044], ["O", "2c", 0.2909, 0.2588, 0.5782], ["O", "2c", 0.2936, 0.2417, 0.6381], ["O", "2c", 0.2975, 0.2405, 0.5185], ["O", "2c", 0.3054, 0.2588, 0.6981], ["O", "2c", 0.314, 0.2593, 0.4591], ["O", "2c", 0.3268, 0.2389, 0.7581], ["O", "2c", 0.3573, 0.2675, 0.8178], ["O", "2c", 0.3448, 0.2443, 0.4002], ["O", "2c", 0.4346, 0.2221, 0.8747], ["O", "2c", 0.4276, 0.244, 0.3439], ["O", "2c", 0.5069, 0.2681, 0.9317], ["O", "2c", 0.5089, 0.2653, 0.2879], ["O", "2c", 0.533, 0.2379, 0.9913], ["O", "2c", 0.537, 0.2353, 0.2295], ["O", "2c", 0.5493, 0.2603, 0.0512], ["O", "2c", 0.5512, 0.2624, 0.1705], ["O", "2c", 0.5554, 0.2393, 0.111], ["O", "2c", 0.6939, 0.3322, 0.5841], ["O", "2c", 0.6977, 0.1676, 0.647], ["O", "2c", 0.7001, 0.1681, 0.5212], ["O", "2c", 0.7109, 0.3326, 0.7098], ["O", "2c", 0.7186, 0.3311, 0.4579], ["O", "2c", 0.7366, 0.1666, 0.7728], ["O", "2c", 0.759, 0.167, 0.3943], ["O", "2c", 0.7755, 0.3316, 0.8357], ["O", "2c", 0.7825, 0.1675, 0.8972], ["O", "2c", 0.7752, 0.3281, 0.3302], ["O", "2c", 0.8244, 0.3335, 0.9603], ["O", "2c", 0.8243, 0.1639, 0.2674], ["O", "2c", 0.8458, 0.1663, 0.0215], ["O", "2c", 0.8467, 0.3347, 0.2058], ["O", "2c", 0.8572, 0.1658, 0.1444], ["O", "2c", 0.8567, 0.3339, 0.083]], "relaxed_in": "r²SCAN", "starting_structure": "a measured one from the Crystallography Open Database"}, "notes_on_the_results": {"notes": ["Thermal expansion, quasi-harmonic to first order, in the DFT code with PBEsol, after relaxing the crystal again in that method, to 10.01 Å³ per atom. The expansion isn't settled, since in the learned potentials PET-OMAD, PET-MAD and PET-OMat, which relax the structure in place of DFT, the crystal has imaginary modes of 87i, 96i and 74i cm⁻¹ at rest or under a slight strain, and DFT's own test of its stability couldn't be completed. The numbers that follow may be far off, and aren't counted as results. The phonons are frozen waves at 2 special wavevectors, in supercells of up to 582 atoms, with the crystal pulled and pushed by up to 0.8%. As a check, a set that samples the zone more coarsely (one special wavevector, in a supercell of 582 atoms) gives a mean coefficient of 9.7 × 10⁻⁶/K and a mean Grüneisen parameter of 0.57. Both sets were chosen from the lattice alone, since none of the learned potentials could guide the choice.", "At 300 K the mean linear coefficient is 10.3 × 10⁻⁶/K. The mean coefficient is 3.5 at 100 K, 7.7 at 200 K, 11.8 at 400 K, 12.7 at 500 K, 13.6 at 700 K, 14.2 at 1000 K and 14.4 at 1300 K, and averages 13.1 from 300 to 1000 K. The modes and the stiffness are kept as at 0 K, so a real crystal's coefficient usually rises further when hot.", "At 300 K the coefficient is the mean Grüneisen parameter, 0.61, times the heat capacity, 2.53 J/(K cm³), over three times the bulk modulus, 49.7 GPa by Reuss's bound, all at the volume that zero-point motion gives at 0 K. The first two multiply to the thermal pressure coefficient, by which the pressure rises at fixed volume: 1.53 MPa/K. The full quasi-harmonic approximation, which lets the crystal soften as it swells, gives 11.2 × 10⁻⁶/K, and in insulators tends to overshoot. Here the full approximation takes each frequency as a straight line in the strain. In our test on seven cubic crystals, a fifth to a third of its rise over the first-order value came from that simplification.", "The lowest third of the modes, at 224 cm⁻¹ on average and with 62% of their kinetic energy on O, have a Grüneisen parameter of 0.68, and add 5.6 × 10⁻⁶/K to the mean coefficient. For the middle third (444 cm⁻¹, 59% on O) those are 0.53 and 3.4, and for the highest (1432 cm⁻¹, 51% on H) 0.57 and 1.4. In the coarser set of wavevectors the parameters differ from these by up to 0.07, and the frequencies by up to 1%. Modes with a negative Grüneisen parameter cancel 3% of what the rest adds. In the coarser set that share is 3%.", "Zero-point motion changes the static crystal's volume by +1.15%, and warming to 300 K by a further +0.48%, which makes 10.18 Å³ per atom. The bulk modulus, 57.3 GPa in the static crystal, changes far more steeply with that than a crystal's usually does. So the 46.6 GPa that it comes to when warm isn't counted as a result, and the coefficients, which are divided by it, are less sure. The heat capacity at 300 K is 15.4 J/(K·mol of atoms) at constant volume, and 15.5 at constant pressure.", "The calculated modes' frequencies follow, in cm⁻¹ at the volume of 0 K, with each one's Grüneisen parameter under an even pressure in brackets. At q = (0, 0, 1/2), which stands for 50.0% of the zone: 10 (0.37), 11 (0.89), 19 (0.09), 19 (0.15), 30 (−0.51), 31 (−0.10), 33 (−0.31), 36 (0.76), 51 (−3.62), 57 (0.15), 57 (0.14), 59 (0.86), 64 (0.54), 69 (−3.54), 85 (0.94), 90 (0.42), 91 (0.25), 93 (0.16), 93 (0.00), 94 (0.14), 95 (0.62), 96 (0.53), 106 (−0.88), 111 (0.82), 119 (0.65), 120 (0.56), 123 (0.23), 124 (0.49), 124 (0.30), 126 (0.54), 127 (0.57), 128 (0.29), 128 (0.53), 129 (0.34), 131 (0.28), 133 (0.12), 134 (0.22), 134 (1.27), 135 (0.43), 136 (1.02), 137 (0.43), 139 (0.18), 139 (0.50), 140 (0.72), 141 (1.10), 142 (1.00), 142 (0.44), 144 (1.03), 144 (0.57), 144 (0.24), 145 (1.09), 146 (0.33), 146 (0.97), 149 (0.98), 149 (0.40), 152 (0.37), 152 (1.32), 154 (1.23), 154 (0.41), 157 (0.91), 159 (0.63), 160 (0.81), 161 (0.79), 162 (1.04), 163 (0.60), 164 (1.03), 166 (0.54), 167 (0.62), 167 (0.48), 169 (0.89), 169 (0.67), 170 (0.65), 171 (0.56), 172 (0.66), 172 (0.45), 174 (1.27), 174 (0.50), 176 (1.07), 176 (0.48), 178 (0.39), 178 (0.95), 180 (0.47), 182 (0.66), 183 (0.52), 184 (0.29), 185 (0.33), 2 × 186 (0.51), 188 (0.40), 189 (0.53), 189 (0.88), 189 (0.78), 190 (0.47), 191 (0.79), 192 (0.46), 192 (0.92), 193 (0.53), 193 (0.98), 194 (0.36), 195 (0.21), 196 (0.42), 197 (0.57), 198 (0.64), 198 (0.31), 199 (0.63), 2 × 199 (0.69), 200 (0.45), 201 (0.64), 202 (0.69), 203 (0.53), 203 (0.55), 203 (0.61), 204 (0.65), 204 (0.71), 206 (0.91), 207 (0.90), 208 (0.56), 209 (0.76), 210 (0.41), 211 (0.41), 212 (0.96), 213 (0.83), 215 (1.19), 215 (1.18), 216 (1.14), 217 (1.16), 218 (0.78), 218 (1.12), 219 (0.50), 220 (0.69), 220 (0.98), 222 (1.07), 222 (1.32), 223 (1.31), 223 (1.00), 224 (1.23), 224 (0.88), 225 (1.01), 226 (0.66), 226 (1.07), 226 (1.43), 227 (1.28), 227 (1.23), 228 (1.34), 228 (1.46), 229 (1.56), 229 (1.00), 230 (1.19), 231 (1.37), 231 (1.43), 232 (1.26), 233 (1.24), 234 (1.19), 234 (1.14), 237 (0.84), 237 (1.10), 238 (1.05), 239 (1.01), 240 (1.05), 240 (1.02), 240 (0.83), 242 (0.83), 245 (0.95), 245 (1.28), 247 (0.75), 248 (0.81), 249 (1.47), 250 (0.78), 250 (1.01), 252 (1.36), 252 (0.77), 252 (1.10), 252 (0.81), 254 (0.73), 255 (0.92), 255 (0.46), 255 (0.55), 256 (1.05), 257 (0.88), 258 (0.31), 259 (0.35), 259 (1.04), 259 (1.34), 259 (1.53), 261 (1.51), 262 (1.60), 262 (0.49), 263 (0.48), 263 (1.54), 264 (0.28), 266 (0.48), 267 (1.09), 269 (0.66), 270 (0.85), 270 (0.64), 271 (0.91), 276 (0.41), 277 (0.68), 278 (0.40), 278 (0.47), 280 (0.41), 281 (0.33), 281 (0.40), 282 (0.52), 282 (0.67), 283 (0.38), 284 (0.40), 286 (0.62), 286 (0.41), 287 (0.38), 288 (0.53), 289 (0.44), 289 (0.35), 289 (0.51), 2 × 291 (0.50), 293 (0.46), 293 (0.47), 294 (0.24), 294 (0.29), 295 (0.46), 295 (0.47), 296 (0.34), 297 (0.40), 297 (0.38), 297 (0.43), 298 (0.39), 298 (0.50), 299 (0.33), 299 (0.56), 300 (0.32), 301 (0.47), 301 (0.40), 301 (0.57), 302 (0.41), 303 (0.48), 304 (0.49), 304 (0.37), 305 (0.37), 305 (0.30), 306 (0.37), 307 (0.41), 307 (0.47), 308 (0.59), 308 (0.48), 310 (0.54), 311 (0.48), 311 (0.38), 312 (0.42), 312 (0.37), 313 (0.46), 314 (0.38), 314 (0.40), 315 (0.33), 315 (0.34), 2 × 315 (0.51), 316 (0.42), 317 (0.45), 318 (0.36), 319 (0.37), 319 (0.41), 320 (0.37), 321 (0.37), 323 (0.38), 324 (0.69), 324 (0.39), 324 (0.37), 324 (0.34), 325 (0.34), 326 (0.51), 326 (0.32), 327 (0.36), 327 (0.39), 328 (0.60), 328 (0.37), 329 (0.54), 329 (0.40), 330 (0.36), 330 (0.38), 333 (0.29), 334 (0.53), 335 (0.50), 336 (0.59), 338 (0.37), 338 (0.22), 339 (0.33), 340 (0.42), 341 (0.38), 343 (0.29), 346 (0.49), 346 (0.19), 347 (0.41), 347 (0.38), 348 (0.44), 348 (0.39), 349 (0.54), 349 (0.49), 349 (0.48), 351 (0.48), 351 (0.35), 352 (0.40), 352 (0.35), 353 (0.41), 354 (0.32), 354 (0.60), 354 (0.37), 356 (0.40), 357 (0.54), 360 (0.24), 360 (0.35), 361 (0.29), 361 (0.21), 362 (0.24), 362 (0.44), 363 (0.19), 363 (0.29), 363 (0.38), 364 (0.29), 364 (0.66), 364 (0.33), 365 (0.28), 365 (0.31), 367 (0.28), 367 (0.24), 367 (0.30), 367 (0.41), 368 (0.39), 369 (0.38), 369 (0.21), 370 (0.17), 370 (0.22), 370 (0.42), 371 (0.22), 371 (0.48), 371 (0.53), 372 (0.54), 372 (0.30), 372 (0.31), 372 (0.50), 373 (0.47), 374 (0.43), 375 (0.43), 375 (0.40), 376 (0.25), 377 (0.47), 377 (0.51), 377 (0.32), 379 (0.44), 381 (0.13), 382 (0.26), 382 (0.43), 382 (0.36), 384 (0.48), 384 (0.25), 384 (0.27), 385 (0.62), 389 (0.35), 389 (0.37), 390 (0.49), 391 (0.45), 392 (0.46), 392 (0.53), 393 (0.45), 393 (0.71), 394 (0.77), 396 (0.49), 397 (0.39), 398 (0.43), 398 (0.47), 398 (0.73), 399 (0.48), 400 (0.96), 400 (0.71), 401 (0.50), 402 (0.47), 402 (0.78), 403 (0.48), 403 (0.79), 403 (0.87), 404 (0.85), 404 (0.97), 404 (0.55), 405 (0.88), 405 (0.87), 406 (0.64), 406 (0.90), 406 (0.86), 407 (0.67), 408 (0.62), 408 (0.78), 408 (0.85), 408 (0.82), 409 (0.85), 409 (0.73), 410 (0.97), 410 (1.01), 410 (0.70), 410 (0.79), 410 (0.67), 411 (0.79), 411 (0.92), 411 (0.77), 2 × 411 (0.82), 412 (0.81), 412 (0.91), 413 (0.77), 413 (0.80), 413 (0.77), 414 (0.88), 415 (0.66), 415 (0.78), 415 (0.67), 416 (0.70), 417 (0.84), 417 (0.68), 418 (0.47), 419 (0.72), 419 (0.68), 420 (0.67), 420 (0.66), 420 (0.72), 420 (0.71), 420 (0.82), 421 (0.67), 421 (0.71), 421 (0.65), 422 (0.73), 423 (0.65), 423 (0.69), 424 (0.61), 425 (0.62), 425 (0.60), 426 (0.81), 426 (0.47), 427 (0.69), 428 (0.67), 428 (0.76), 428 (0.68), 430 (0.68), 430 (0.87), 431 (0.58), 431 (0.67), 432 (0.64), 433 (0.75), 434 (0.64), 435 (0.68), 435 (0.58), 435 (0.75), 437 (0.97), 438 (0.48), 439 (0.73), 440 (0.99), 440 (0.66), 442 (0.69), 443 (0.68), 446 (0.46), 450 (0.63), 450 (0.66), 451 (0.58), 452 (0.43), 453 (0.59), 454 (0.58), 454 (0.64), 455 (0.47), 455 (0.50), 456 (0.58), 456 (0.54), 456 (0.64), 457 (0.53), 457 (0.57), 458 (0.66), 459 (0.63), 459 (0.54), 460 (0.61), 460 (0.74), 461 (0.63), 461 (0.71), 461 (0.51), 461 (0.77), 462 (0.50), 462 (0.56), 463 (0.60), 463 (0.59), 463 (0.84), 467 (0.44), 467 (0.51), 468 (0.58), 469 (0.61), 469 (0.66), 469 (0.96), 470 (0.66), 472 (0.66), 473 (0.69), 473 (0.66), 474 (0.67), 474 (0.72), 474 (0.64), 475 (0.66), 477 (0.69), 477 (0.68), 478 (0.67), 479 (0.59), 479 (0.68), 480 (0.58), 481 (0.58), 482 (0.82), 484 (0.72), 485 (0.51), 486 (0.66), 488 (0.46), 488 (0.66), 489 (0.65), 490 (0.52), 491 (0.63), 492 (0.64), 493 (0.68), 494 (0.57), 494 (0.72), 494 (0.71), 495 (0.78), 495 (0.67), 495 (0.69), 496 (0.70), 497 (0.62), 497 (0.72), 497 (0.71), 500 (0.54), 505 (0.43), 505 (0.54), 507 (0.51), 508 (0.47), 511 (0.42), 512 (0.52), 513 (0.59), 517 (0.45), 519 (0.37), 522 (0.39), 522 (0.40), 523 (0.37), 524 (0.40), 525 (0.40), 525 (0.39), 525 (0.41), 528 (0.34), 529 (0.34), 534 (0.32), 540 (0.27), 542 (0.31), 570 (0.45), 579 (−0.06), 580 (0.01), 581 (0.04), 585 (0.14), 586 (−0.20), 587 (0.12), 587 (−0.18), 589 (−0.09), 590 (−0.02), 590 (−0.19), 593 (0.09), 595 (−0.14), 596 (0.12), 597 (−0.04), 598 (0.46), 599 (0.04), 601 (0.05), 602 (0.40), 604 (0.01), 606 (0.03), 606 (0.10), 607 (0.11), 609 (0.07), 610 (0.13), 611 (0.06), 612 (0.14), 613 (0.19), 613 (0.06), 614 (0.15), 615 (0.14), 616 (0.44), 620 (0.68), 623 (0.34), 624 (0.10), 624 (0.33), 626 (0.40), 632 (0.13), 633 (0.24), 633 (0.23), 633 (0.28), 636 (−0.02), 636 (0.17), 636 (0.23), 638 (0.88), 638 (0.21), 639 (0.29), 640 (0.09), 642 (0.55), 642 (0.19), 643 (0.23), 646 (1.06), 647 (0.34), 647 (0.33), 649 (0.32), 650 (0.18), 652 (0.46), 652 (0.31), 653 (0.34), 655 (0.42), 656 (0.46), 656 (1.16), 656 (0.46), 657 (0.44), 658 (0.42), 658 (0.94), 660 (0.46), 661 (0.43), 662 (0.68), 664 (0.58), 665 (0.71), 666 (0.92), 669 (0.38), 669 (0.26), 670 (0.33), 671 (0.72), 671 (0.77), 672 (0.86), 672 (0.98), 674 (0.66), 676 (0.75), 676 (0.83), 677 (0.35), 679 (0.50), 682 (0.59), 682 (0.58), 683 (0.87), 684 (0.67), 687 (0.83), 687 (0.58), 690 (0.82), 691 (0.77), 693 (0.98), 694 (0.59), 694 (0.57), 696 (0.65), 700 (0.45), 703 (1.03), 704 (0.62), 706 (1.03), 706 (0.52), 707 (1.13), 708 (0.53), 711 (0.59), 712 (0.90), 713 (1.11), 715 (1.09), 716 (0.48), 717 (0.50), 720 (0.48), 721 (1.05), 724 (0.61), 726 (0.68), 727 (0.90), 732 (0.54), 732 (0.40), 735 (0.75), 736 (0.38), 738 (0.45), 739 (0.79), 739 (0.38), 740 (0.42), 741 (0.39), 742 (0.49), 744 (0.39), 744 (0.44), 744 (0.74), 745 (0.47), 745 (0.49), 749 (0.66), 753 (0.87), 757 (0.60), 758 (0.65), 760 (0.73), 764 (0.85), 766 (0.62), 769 (0.55), 771 (0.56), 772 (0.93), 773 (0.60), 774 (0.52), 775 (0.60), 778 (0.68), 779 (1.02), 780 (1.05), 781 (0.69), 782 (0.68), 783 (0.75), 786 (0.76), 789 (0.92), 790 (0.68), 793 (0.72), 794 (0.96), 795 (0.72), 796 (0.73), 797 (0.93), 797 (0.75), 799 (0.72), 799 (0.91), 800 (0.68), 800 (0.90), 803 (0.67), 803 (0.89), 805 (0.91), 805 (0.92), 805 (0.70), 806 (0.93), 808 (0.69), 808 (0.90), 809 (0.94), 813 (0.74), 815 (0.73), 818 (0.67), 823 (0.81), 825 (0.85), 913 (0.30), 914 (0.49), 915 (0.34), 917 (0.48), 918 (0.40), 919 (0.44), 919 (0.45), 925 (0.32), 927 (0.43), 927 (0.49), 928 (0.49), 928 (0.67), 944 (0.30), 947 (0.33), 948 (0.51), 948 (0.56), 951 (0.51), 953 (0.62), 954 (0.61), 957 (0.47), 959 (0.44), 961 (0.04), 964 (0.49), 966 (0.54), 975 (0.58), 976 (0.52), 982 (0.57), 983 (0.52), 2 × 985 (0.52), 986 (0.54), 988 (0.51), 989 (0.58), 990 (0.53), 990 (0.55), 991 (0.52), 993 (0.50), 995 (0.51), 995 (0.55), 995 (0.52), 996 (0.53), 996 (0.51), 1001 (0.53), 1003 (0.50), 1009 (0.50), 1010 (0.48), 1016 (0.46), 1017 (0.45), 1021 (0.42), 1023 (0.42), 1024 (0.45), 1029 (0.18), 1031 (0.39), 1032 (0.37), 1032 (0.41), 1033 (0.39), 1033 (0.25), 1033 (0.31), 1037 (0.39), 1037 (0.36), 1038 (0.38), 1043 (0.34), 1044 (0.33), 1046 (0.29), 1048 (0.34), 1048 (−0.05), 1049 (0.27), 1049 (0.46), 1050 (0.33), 1053 (0.34), 1054 (0.28), 1054 (0.36), 1058 (0.25), 1058 (0.26), 1067 (0.32), 1068 (0.43), 1075 (0.50), 1078 (0.26), 1079 (0.58), 1081 (0.00), 1094 (0.60), 1101 (0.40), 1105 (0.40), 1158 (0.54), 1181 (0.55), 3597 (−0.27), 3598 (−0.27), 3618 (−0.22), 3620 (−0.23), 3632 (−0.25), 3635 (−0.22), 3635 (−0.24), 3636 (−0.23), 3637 (−0.21), 3638 (−0.23), 3639 (−0.23), 3640 (−0.21), 3642 (−0.21), 3643 (−0.21), 3644 (−0.20), 2 × 3645 (−0.20), 3648 (−0.20), 3649 (−0.20), 3650 (−0.19), 3651 (−0.19), 3653 (−0.20), 3654 (−0.19), 3659 (−0.18), 3661 (−0.19), 3664 (−0.17), 3669 (−0.17), 3669 (−0.18), 3672 (−0.23), 3673 (−0.18), 3674 (−0.20), 3676 (−0.19), 3676 (−0.16), 3679 (−0.15), 3684 (−0.04), 3685 (−0.19), 3685 (−0.16), 3688 (−0.04), 3688 (−0.18), 3691 (−0.03), 3694 (−0.03), 3700 (−0.17), 3708 (−0.14), 3711 (−0.11), 3722 (−0.06), 3722 (−0.04), 3727 (0.00), 3735 (0.01), 3736 (0.03), 3737 (0.02), 3737 (0.03), 3743 (0.02), 3745 (0.03), 2 × 3747 (0.02), 3748 (0.02), 3748 (0.03), 3748 (0.02), 3749 (0.02), 3750 (0.02), 2 × 3763 (0.03). At q = (1/2, 0, 1/2), which stands for 50.0% of the zone: 43 (1.50), 46 (1.39), 47 (−4.91), 53 (1.51), 59 (0.69), 65 (−0.58), 70 (−2.33), 72 (0.71), 80 (3.05), 84 (3.53), 87 (4.17), 87 (4.98), 88 (7.86), 91 (0.42), 93 (4.56), 95 (3.40), 96 (4.62), 100 (0.42), 103 (1.16), 105 (0.25), 107 (3.33), 111 (2.71), 114 (0.27), 114 (1.73), 119 (0.19), 122 (0.89), 122 (1.03), 127 (0.30), 127 (1.39), 128 (0.31), 129 (1.03), 131 (1.40), 132 (0.40), 132 (0.48), 132 (1.81), 134 (0.35), 134 (1.95), 136 (0.82), 138 (2.15), 139 (1.48), 140 (1.41), 141 (1.08), 141 (1.38), 142 (1.18), 142 (1.42), 143 (1.22), 145 (1.20), 145 (0.93), 145 (1.07), 147 (1.34), 147 (1.00), 148 (0.76), 150 (1.83), 150 (0.69), 150 (1.04), 152 (1.20), 154 (0.80), 155 (0.94), 155 (0.69), 155 (1.03), 156 (1.21), 158 (0.74), 158 (0.80), 161 (0.57), 162 (0.95), 165 (0.45), 165 (0.51), 165 (0.67), 166 (0.69), 167 (0.35), 168 (0.70), 169 (0.55), 170 (0.69), 172 (0.38), 172 (0.57), 174 (0.40), 175 (0.41), 176 (0.60), 176 (0.55), 178 (0.41), 179 (0.45), 179 (0.83), 179 (0.79), 180 (0.86), 181 (0.37), 183 (0.37), 183 (0.39), 2 × 184 (0.40), 185 (0.34), 185 (0.40), 185 (0.56), 185 (0.41), 186 (0.67), 190 (0.37), 191 (0.43), 191 (0.72), 191 (0.50), 192 (0.41), 192 (0.55), 194 (0.34), 194 (0.24), 194 (0.53), 195 (0.50), 195 (0.52), 196 (0.92), 197 (0.62), 197 (0.55), 199 (0.61), 199 (0.41), 199 (0.71), 200 (0.60), 201 (0.88), 202 (0.42), 202 (0.55), 202 (0.62), 203 (0.51), 203 (0.63), 204 (0.52), 206 (0.53), 207 (0.41), 208 (0.74), 208 (0.35), 209 (0.58), 210 (0.70), 211 (0.65), 211 (0.74), 212 (0.74), 213 (0.49), 214 (0.49), 215 (0.54), 216 (0.70), 217 (0.60), 218 (0.50), 218 (0.67), 219 (0.69), 219 (0.47), 219 (0.50), 220 (0.68), 220 (0.43), 221 (0.72), 222 (0.68), 223 (0.67), 223 (0.64), 224 (0.62), 224 (0.64), 225 (0.67), 225 (0.58), 225 (1.09), 226 (0.70), 228 (0.71), 229 (0.62), 2 × 230 (0.65), 231 (0.69), 231 (0.75), 232 (0.86), 233 (0.83), 234 (0.57), 235 (0.69), 236 (0.64), 237 (0.62), 238 (0.65), 239 (0.59), 241 (0.66), 242 (0.53), 245 (0.52), 245 (0.83), 245 (0.55), 246 (0.49), 247 (0.58), 247 (0.66), 248 (0.69), 248 (0.56), 2 × 249 (0.59), 251 (0.58), 251 (0.62), 252 (0.61), 252 (0.65), 253 (0.52), 253 (0.53), 254 (0.56), 257 (0.63), 257 (0.57), 258 (0.57), 259 (0.40), 261 (0.50), 261 (0.56), 263 (0.51), 264 (0.34), 264 (0.67), 266 (0.46), 266 (0.58), 267 (0.68), 268 (0.85), 273 (0.67), 273 (0.58), 273 (0.60), 275 (0.64), 276 (0.63), 278 (0.46), 280 (0.58), 282 (0.58), 282 (0.46), 283 (0.62), 283 (0.37), 284 (0.41), 285 (0.42), 285 (0.80), 286 (0.45), 287 (0.42), 289 (0.65), 289 (0.51), 290 (0.25), 290 (0.20), 291 (0.34), 293 (0.43), 293 (0.25), 294 (0.39), 294 (0.41), 295 (0.44), 295 (0.27), 296 (0.42), 297 (0.30), 298 (0.35), 299 (0.32), 299 (0.53), 300 (0.46), 301 (0.58), 301 (0.47), 301 (0.54), 302 (0.58), 303 (0.61), 303 (0.42), 304 (0.47), 304 (0.62), 305 (0.59), 305 (0.58), 307 (0.55), 308 (0.58), 308 (0.45), 309 (0.63), 310 (0.51), 310 (0.48), 311 (0.63), 311 (0.43), 312 (0.42), 312 (0.49), 313 (0.67), 313 (0.76), 314 (0.47), 315 (0.50), 315 (0.75), 315 (0.62), 316 (0.63), 316 (0.75), 317 (0.73), 317 (0.87), 319 (0.76), 319 (0.56), 320 (0.53), 321 (0.46), 322 (0.74), 322 (0.44), 323 (0.52), 323 (0.89), 324 (0.39), 324 (0.65), 326 (0.75), 327 (0.63), 329 (0.68), 329 (0.60), 329 (0.65), 330 (0.57), 331 (0.56), 331 (0.60), 331 (0.51), 332 (0.44), 333 (0.51), 333 (0.43), 334 (0.51), 334 (0.41), 336 (0.54), 337 (0.74), 338 (0.35), 339 (0.57), 340 (0.30), 342 (0.48), 344 (0.49), 344 (0.65), 345 (0.20), 345 (0.63), 347 (0.47), 347 (0.07), 348 (0.40), 348 (0.42), 348 (0.48), 349 (0.53), 350 (0.47), 351 (0.53), 352 (0.47), 352 (0.55), 352 (0.36), 352 (0.46), 353 (0.39), 354 (0.47), 354 (0.51), 355 (0.54), 356 (0.39), 357 (0.54), 358 (0.47), 358 (0.29), 359 (0.52), 360 (0.22), 360 (0.33), 361 (0.26), 362 (0.37), 362 (0.53), 362 (0.24), 363 (0.29), 364 (0.48), 364 (0.40), 365 (0.28), 366 (0.41), 367 (0.38), 367 (0.32), 368 (0.36), 368 (0.34), 368 (0.32), 369 (0.38), 369 (0.46), 370 (0.33), 370 (0.52), 371 (0.32), 371 (0.35), 372 (0.53), 373 (0.35), 373 (0.48), 374 (0.50), 374 (0.47), 375 (0.50), 376 (0.50), 376 (0.39), 377 (0.46), 377 (0.44), 378 (0.51), 380 (0.52), 380 (0.50), 381 (0.46), 382 (0.49), 382 (0.51), 383 (0.46), 383 (0.58), 384 (0.43), 385 (0.39), 386 (0.43), 387 (0.40), 388 (0.44), 390 (0.34), 390 (0.32), 392 (0.34), 394 (0.43), 394 (0.44), 394 (0.68), 394 (0.30), 395 (0.45), 396 (0.58), 396 (0.40), 396 (0.54), 2 × 397 (0.61), 398 (0.79), 398 (0.96), 398 (0.58), 399 (0.71), 402 (0.94), 402 (0.98), 403 (0.96), 403 (0.48), 403 (0.63), 403 (0.94), 404 (0.51), 404 (0.99), 404 (0.59), 405 (0.90), 2 × 406 (0.91), 406 (0.97), 407 (0.63), 408 (0.76), 408 (0.88), 408 (0.92), 409 (0.86), 409 (0.65), 409 (0.96), 410 (0.72), 410 (0.94), 410 (0.77), 410 (0.79), 411 (0.99), 412 (0.67), 412 (0.88), 412 (0.77), 413 (0.72), 413 (0.70), 413 (0.81), 414 (0.85), 414 (0.62), 414 (0.67), 414 (0.84), 414 (0.74), 414 (0.86), 415 (0.65), 415 (0.71), 415 (0.86), 416 (0.81), 417 (0.62), 418 (0.78), 419 (0.73), 420 (0.66), 420 (0.68), 420 (0.56), 420 (0.70), 2 × 421 (0.77), 421 (0.67), 421 (0.83), 422 (0.83), 423 (0.85), 423 (0.72), 423 (0.83), 423 (0.71), 424 (0.81), 425 (0.47), 425 (0.61), 426 (0.77), 427 (0.84), 427 (0.64), 429 (0.71), 429 (0.54), 430 (0.72), 431 (0.67), 431 (0.68), 431 (0.74), 432 (0.76), 432 (0.80), 433 (0.75), 433 (0.80), 434 (0.85), 435 (0.84), 435 (0.76), 2 × 436 (0.83), 438 (0.67), 440 (0.72), 441 (0.89), 441 (0.68), 444 (0.34), 445 (0.81), 445 (0.29), 446 (0.34), 446 (0.31), 447 (0.65), 2 × 448 (0.39), 448 (0.35), 449 (0.82), 450 (0.58), 451 (0.32), 452 (0.40), 453 (0.41), 453 (0.37), 453 (0.40), 455 (0.55), 455 (0.73), 456 (0.73), 456 (0.77), 456 (0.65), 457 (0.39), 457 (0.67), 458 (0.45), 459 (0.54), 459 (0.53), 460 (0.72), 460 (0.57), 461 (0.56), 461 (0.36), 462 (0.51), 463 (0.52), 464 (0.54), 465 (0.43), 465 (0.51), 466 (0.42), 467 (0.51), 468 (0.43), 469 (0.51), 469 (0.52), 470 (0.50), 471 (0.50), 471 (0.53), 472 (0.52), 473 (0.49), 2 × 474 (0.50), 475 (0.44), 475 (0.62), 475 (0.52), 477 (0.49), 477 (0.53), 478 (0.52), 484 (0.55), 485 (0.61), 487 (0.59), 487 (0.60), 487 (0.61), 488 (0.55), 489 (0.66), 2 × 491 (0.64), 492 (0.67), 492 (0.76), 493 (0.61), 493 (0.67), 494 (0.65), 494 (0.61), 495 (0.67), 496 (0.59), 496 (0.65), 497 (0.69), 497 (0.66), 502 (0.45), 502 (0.56), 502 (0.49), 504 (0.51), 506 (0.42), 511 (0.55), 514 (0.42), 517 (0.36), 519 (0.40), 521 (0.41), 522 (0.39), 525 (0.42), 526 (0.38), 534 (0.33), 536 (0.36), 537 (0.47), 540 (0.38), 546 (0.35), 561 (0.25), 562 (0.39), 569 (0.39), 576 (0.11), 578 (0.01), 581 (0.21), 582 (−0.11), 587 (−0.21), 588 (0.03), 588 (−0.14), 588 (−0.08), 589 (−0.07), 591 (−0.05), 592 (−0.02), 593 (−0.02), 593 (−0.05), 596 (−0.11), 597 (0.81), 598 (0.20), 598 (0.03), 598 (−0.01), 599 (0.04), 603 (0.07), 2 × 604 (0.03), 605 (0.04), 607 (0.09), 607 (0.11), 608 (0.09), 611 (0.10), 611 (0.11), 612 (0.05), 615 (0.27), 618 (0.29), 618 (0.78), 622 (0.06), 624 (0.32), 626 (0.41), 626 (0.25), 629 (0.44), 631 (0.45), 631 (0.24), 633 (0.04), 634 (0.25), 635 (0.25), 635 (0.42), 636 (0.39), 638 (0.41), 640 (0.27), 641 (0.46), 641 (0.67), 641 (0.32), 641 (0.13), 641 (0.33), 643 (0.35), 643 (0.38), 644 (0.48), 648 (0.51), 649 (0.34), 650 (0.55), 650 (0.43), 650 (0.68), 654 (0.45), 656 (0.31), 656 (0.46), 656 (0.37), 657 (0.63), 658 (0.70), 658 (0.81), 660 (0.79), 660 (0.46), 661 (0.64), 661 (0.42), 663 (0.92), 664 (0.39), 665 (0.49), 665 (0.33), 670 (0.76), 671 (0.26), 672 (0.85), 672 (0.66), 672 (1.01), 675 (0.51), 675 (0.81), 677 (0.79), 677 (0.61), 680 (0.65), 681 (0.82), 681 (0.77), 682 (0.75), 683 (0.89), 683 (0.74), 686 (0.75), 686 (0.86), 690 (0.87), 692 (0.77), 693 (0.97), 694 (0.68), 696 (0.40), 704 (0.61), 705 (1.12), 705 (0.61), 706 (0.57), 706 (0.69), 707 (1.02), 709 (1.06), 711 (0.59), 712 (1.04), 713 (0.50), 714 (0.98), 714 (1.18), 717 (0.53), 722 (1.02), 723 (0.51), 726 (0.65), 729 (0.88), 730 (0.54), 731 (0.40), 735 (0.39), 736 (0.42), 736 (0.54), 736 (0.77), 737 (0.49), 739 (0.41), 739 (0.44), 740 (0.80), 741 (0.51), 742 (0.42), 744 (0.44), 745 (0.39), 745 (0.74), 748 (0.56), 754 (0.87), 754 (0.63), 758 (0.62), 761 (0.73), 764 (0.59), 766 (0.62), 766 (0.86), 771 (0.51), 772 (0.65), 774 (0.64), 775 (0.93), 776 (0.41), 777 (0.67), 782 (0.67), 783 (0.68), 785 (0.71), 785 (1.06), 787 (0.73), 787 (1.06), 791 (0.92), 792 (0.67), 793 (0.71), 797 (0.96), 798 (0.72), 799 (0.71), 800 (0.73), 800 (0.68), 801 (0.73), 802 (0.68), 802 (0.94), 804 (0.91), 805 (0.91), 807 (0.73), 808 (0.72), 809 (0.92), 809 (0.96), 810 (0.92), 812 (0.91), 813 (0.90), 813 (0.96), 816 (0.75), 818 (0.77), 822 (0.67), 828 (0.84), 831 (0.88), 913 (0.30), 914 (0.49), 915 (0.34), 917 (0.49), 918 (0.41), 919 (0.50), 925 (0.14), 927 (0.44), 927 (0.51), 928 (0.48), 935 (0.46), 937 (0.48), 938 (0.41), 940 (0.49), 940 (0.42), 944 (0.41), 946 (0.45), 948 (0.37), 948 (0.60), 950 (0.52), 952 (0.56), 960 (0.47), 960 (0.54), 961 (0.03), 965 (0.50), 967 (0.46), 970 (0.52), 973 (0.51), 977 (0.49), 979 (0.50), 979 (0.57), 982 (0.52), 984 (0.46), 984 (0.50), 986 (0.51), 988 (0.54), 988 (0.59), 990 (0.48), 992 (0.52), 994 (0.45), 994 (0.49), 997 (0.51), 997 (0.53), 999 (0.52), 1000 (0.54), 1000 (0.45), 1001 (0.49), 1004 (0.50), 1020 (0.44), 1021 (0.43), 1028 (0.40), 1031 (0.20), 1033 (0.37), 1033 (0.24), 1034 (0.35), 1034 (0.41), 1037 (0.38), 1038 (0.37), 1039 (0.40), 1042 (0.39), 1045 (0.35), 1046 (0.31), 1047 (−0.02), 1048 (0.35), 1049 (0.46), 1049 (0.37), 1050 (0.33), 1051 (0.34), 1053 (0.36), 1055 (0.32), 1058 (0.35), 1059 (0.27), 1061 (0.44), 1065 (0.43), 1071 (0.24), 1072 (0.21), 1076 (0.45), 1077 (0.57), 1078 (0.45), 1081 (0.51), 1094 (0.34), 1101 (0.40), 1102 (0.54), 1161 (0.53), 1185 (0.52), 3599 (−0.26), 3601 (−0.25), 3620 (−0.22), 3622 (−0.22), 3632 (−0.25), 3635 (−0.24), 3636 (−0.22), 3637 (−0.23), 3637 (−0.21), 3639 (−0.22), 3640 (−0.21), 3643 (−0.22), 2 × 3643 (−0.20), 3645 (−0.20), 3646 (−0.20), 3648 (−0.20), 3649 (−0.21), 3651 (−0.19), 3652 (−0.19), 3653 (−0.19), 3654 (−0.20), 3656 (−0.19), 3659 (−0.18), 3666 (−0.17), 3667 (−0.17), 3669 (−0.17), 3673 (−0.23), 3676 (−0.15), 3677 (−0.16), 3677 (−0.20), 3677 (−0.17), 3682 (−0.13), 3684 (−0.13), 3685 (−0.04), 3685 (−0.18), 3689 (−0.15), 3691 (−0.03), 3691 (−0.14), 3693 (−0.04), 3699 (−0.02), 3702 (−0.15), 3709 (−0.13), 3713 (−0.11), 3722 (−0.05), 3723 (−0.04), 3727 (0.00), 3735 (0.01), 3737 (0.03), 3737 (0.02), 3737 (0.03), 3743 (0.02), 3745 (0.03), 2 × 3747 (0.02), 3748 (0.02), 3748 (0.03), 3748 (0.02), 3749 (0.03), 3750 (0.02), 3763 (0.03), 3764 (0.03). Here q is in the reciprocal axes of the conventional cell.", "In DFT the crystal is stable at the wavevectors that give these numbers, at the volume that it has at rest. If it has a very soft mode after all, DFT's wavevectors miss what that adds. Left out are defects, melting and other changes of phase, and any anharmonicity beyond the modes' shift with strain."]}, "run_times": {"this_calculation": ["PBEsol single point, 2908 runs: from 79 s (291 atoms, 8 k-points) to 21 min (582 atoms, 8 k-points) on 16 vCPUs, summing to 270 h.", "PBEsol single point, 12 runs (582 atoms, 8 k-points): 3.2 to 7.8 min each on 32 vCPUs, summing to 66 min.", "PBEsol relaxation (291 atoms, 8 k-points, 9 steps): 5.5 min on 16 vCPUs (Intel Xeon).", "The learned potential PET-OMAD, relaxation, and quasi-harmonic phonons in supercells (291-atom unit cell): 14 h on 16 vCPUs (AMD EPYC).", "The learned potential PET-MAD, relaxation, and quasi-harmonic phonons in supercells (291-atom unit cell): 17 h on 16 vCPUs (AMD EPYC).", "The learned potential PET-OMat, relaxation, and quasi-harmonic phonons in supercells (291-atom unit cell): 14 h on 16 vCPUs (AMD EPYC).", "The learned potential PET-MAD, search for soft phonons and shears in small supercells, with nothing relaxed, unfinished (291-atom unit cell): 5.0 min on 16 vCPUs (Intel Xeon).", "Together these used 5079 vCPU-hours."]}}